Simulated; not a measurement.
{"formula": "HgTl", "space_group": "Pm-3m", "property": "relaxed structure and formation energy", "method": {"name": "r²SCAN", "program": "our DFT code", "known_error": "On alloys and other crystals with few anions or none in our tests, it missed measured formation enthalpies by 0.05 eV per atom and volumes by 1.5% on average. Its competing phases and elements may have used one too. Put on one zero, their energies agreed within 0.13 meV per atom in nine of ten, but about one magnetic run in fifty ended in another state."}, "notes": ["A learned potential took the relaxation's first steps, and DFT finished it. No distortion of lower symmetry was looked for, except any that an order of spins or orbitals brings, so the crystal may be unstable against one.", "The values with spin–orbit coupling rest on a further run, with no atom moved. All the others leave it out. In our tests on six compounds, our DFT code and VASP differed by 0.01 eV per atom on average in the coupling's effect on the formation energy.", "The hull is built from a list of measured and predicted phases of these elements, in the same method. Most of those were relaxed by a learned potential and then loosely by DFT, which in a few left the potential's cell as it was.", "Without spin–orbit coupling, which lowers free atoms of Tl, Pb, Bi and Po, the cohesive energy is too high.", "The states at the Fermi level are averaged over about 0.1 eV."], "caution": "Some of these results are doubtful; see the notes after them.", "values": {"formation_energy_eV_per_atom": -0.016, "energy_above_hull_meV_per_atom": 8, "cohesive_energy_eV_per_atom": 1.29, "band_gap_eV": 0.0, "states_at_fermi_level_per_eV_per_atom": 0.53, "unenhanced_sommerfeld_coefficient_mJ_per_K2_per_mol_of_atoms": 1.25, "density_g_per_cm3": 11.94, "volume_Å3_per_atom": 28.16, "magnetic_order": "none", "formation_energy_with_spin_orbit_eV_per_atom": 0.014, "band_gap_with_spin_orbit_eV": 0.0, "states_at_fermi_level_with_spin_orbit_per_eV_per_atom": 0.59, "dimensions_of_bonding": 3, "is_polar": false, "nearest_neighbours_Å": {"Hg–Tl": 3.32}, "neighbours": {"Hg": "8 Tl at 3.32 Å [cube]", "Tl": "8 Hg at 3.32 Å [cube]"}, "shortest_distances_of_other_pairs_Å": {"Hg–Hg": 3.83, "Tl–Tl": 3.83}, "lowest_mixture_of_other_formulas": [{"formula": "Hg3Tl", "space_group": "Pm-3m", "share_of_atoms": 0.667, "formation_energy_eV_per_atom": -0.036, "structure_is_from": "the Materials Project"}, {"formula": "Tl", "share_of_atoms": 0.333}], "energy_above_that_mixture_meV_per_atom": 8}, "measured": ["Measured: volume 25.64 Å³/atom (diffraction)."], "structure": {"cell": {"a": 3.833}, "sites": [["Hg", "1a", 0, 0, 0], ["Tl", "1b", 0.5, 0.5, 0.5]], "relaxed_in": "r²SCAN", "before_relaxation": {"source": "a calculated one from the Materials Project", "space_group": "Pm-3m", "cell": {"a": 3.845}, "sites": [["Hg", "1a", 0, 0, 0], ["Tl", "1b", 0.5, 0.5, 0.5]]}}, "notes_on_the_results": {"notes": ["The formation energy is relative to solid Hg and hcp Tl.", "Learned potentials relaxed some other structures of this formula and put them higher, and DFT didn't calculate them, so one may still be lower. The nearest is in space group R-3m, and is estimated to lie about 10 meV per atom higher.", "The relaxed crystal is itself among the listed phases, one from the Materials Project, and the Materials Project or the COD lists a sample in its space group.", "No lower state came from starting with parallel spins."]}, "run_times": {"relaxation_and_ground_state": ["Our DFT code, r²SCAN single point, 4 runs (2 atoms): from 5 s (11×11×11 k-mesh, light settings) to 7 s (11×11×11 k-mesh, spin-polarised, light settings) on 4 vCPUs (AMD EPYC), summing to 25 s.", "Our DFT code, r²SCAN relaxation, 2 runs (2 atoms, 4 steps): 9 s (1,458 k-points) and 11 s (3,456 k-points) on 4 vCPUs (AMD EPYC).", "Our DFT code, r²SCAN single point with band energies (2 atoms, 864 k-points, bands at 140 k-points): 8 s on 4 vCPUs (AMD EPYC).", "Our DFT code, r²SCAN single point with density of states (2 atoms, 2,916 k-points): 5 s on 4 vCPUs (AMD EPYC).", "Our DFT code, r²SCAN+SOC single point with density of states (2 atoms, 2,916 k-points): 14 s on 4 vCPUs (AMD EPYC).", "Together these used 4.8 vCPU-minutes."]}}